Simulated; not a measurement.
{"formula": "Mn3O2(BO3)", "space_group": "Pbam", "property": "surface energy and band edges", "of": {"face": "(0 1 0)", "termination": "half a plane of Mn, with O at 0.60 Å beneath it as cut"}, "method": {"name": "r²SCAN+U (U = 1.7 eV on Mn) on a slab", "program": "dft"}, "notes": ["The cut leaves half of one plane on each side, and a face that ends in a whole plane can have very different values.", "The cut breaks 27.8 Mn–O (2.14 to 2.25 Å) bonds per nm², for the two new faces together.", "In the slab, the orbitals that have a U started from the crystal's own filling. The free atoms were slightly shaken. The outer ions' other fillings weren't searched, and one may lie lower.", "The slab is bare and stoichiometric. A learned potential (PET-OMat) chose its cut and starting positions, from which r²SCAN+U relaxed it.", "The remaining notes are on the crystal's structure and ground state.", "In our tests on oxides of divalent Mn or Ni, the gap in r²SCAN with a U was mostly too narrow, by up to 1.8 eV.", "r²SCAN+U can choose the wrong magnetic order, or give one to a crystal that really has none."], "caution": "Some of these results are doubtful; see the notes after them.", "structure": {"cell": {"a": 9.496, "b": 12.916, "c": 3.029}, "sites": [["Mn", "2a", 0, 0, 0], ["Mn", "2d", 0, 0.5, 0.5], ["Mn", "4g", 0.2446, 0.386, 0], ["Mn", "4h", 0.0037, 0.2263, 0.5], ["B", "4g", 0.2261, 0.6386, 0], ["O", "4g", 0.1275, 0.1392, 0], ["O", "4g", 0.153, 0.7314, 0], ["O", "4g", 0.1536, 0.5465, 0], ["O", "4h", 0.1192, 0.359, 0.5], ["O", "4h", 0.121, 0.9199, 0.5]], "relaxed_in": "r²SCAN+U (U = 1.7 eV on Mn)", "starting_structure": "a measured one from the Crystallography Open Database", "slab": {"atoms": 72, "thickness_A": 12.9, "surface_cell": {"a": 6.06, "b": 9.5, "gamma": 90.0}}}, "values": {"surface_energy_J_per_m2": null, "ionisation_energy_eV": null, "electron_affinity_eV": null}, "ground_state": {"method": "r²SCAN+U", "program": "dft", "energy_above_hull_meV_per_atom": 0, "magnetic_order": "antiferromagnetic"}, "notes_on_the_results": {"notes": ["The slab, or the cell that it's set against, may not have kept the crystal's state of spins and orbitals, since the slab has under a quarter of that cell's gap. So its figures are unreliable, and none is given as a value.", "The remaining notes are on the crystal's structure and ground state.", "Its volume ends 6% larger than in the measured structure from which it began, which is beyond the usual error.", "In its magnetic order, a distortion shifts atoms by up to 0.06 Å, which is averaged out in the structure that is given."], "on_the_method": {"known_error": "None applies, since it gives no value."}}, "run_times": {"this_property": ["The learned potential PET-OMat, first guess at the structure, which DFT may not use (72 atoms): 15 s on 4 vCPUs (Intel Xeon).", "The learned potential PET-OMat, screening and relaxations of candidate slabs, 7 runs: from 12 s (at most 96 atoms) to 18 min (at most 200 atoms, 4 faces) on 16 vCPUs (AMD EPYC), summing to 45 min.", "r²SCAN+U single point, 16 runs (spin-polarised): from 75 s (72 atoms, 45 k-points) to 41 min (216 atoms, 10 k-points, cell with vacuum) on 16 vCPUs (AMD EPYC), summing to 2.7 h.", "r²SCAN+U single point, 6 runs (216 atoms, spin-polarised, cell with vacuum): from 19 min (27 k-points) to 43 min (36 k-points) on 32 vCPUs (AMD EPYC), summing to 3.3 h.", "r²SCAN+U relaxation in a fixed cell, 8 runs (spin-polarised): from 4.9 min (72 atoms, 12 k-points, cell with vacuum, 11 steps) to 30 min (144 atoms, 6 k-points, cell with vacuum, 29 steps) on 16 vCPUs (AMD EPYC), summing to 93 min.", "r²SCAN+U relaxation in a fixed cell, 4 runs (spin-polarised): from 9.9 min (144 atoms, 12 k-points, cell with vacuum, 7 steps) to 55 min (216 atoms, 12 k-points, cell with vacuum, 17 steps) on 32 vCPUs, summing to 96 min.", "r²SCAN+U single point with band energies, 3 runs (spin-polarised): from 54 s (72 atoms, 18 k-points, bands at 1 k-point) to 21 min (216 atoms, 9 k-points, bands at 14 k-points, cell with vacuum) on 16 vCPUs (AMD EPYC), summing to 23 min.", "HSE06 single point with band energies (72 atoms, 6 k-points, bands at 2 k-points, spin-polarised): 2.4 min on 32 vCPUs (AMD EPYC).", "Together these used 243 vCPU-hours.", "These runs were for 6 cuts of its faces together."]}}